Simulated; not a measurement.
{"formula": "MnCN2", "space_group": "R-3m", "property": "Raman spectrum", "method": {"name": "harmonic modes at Γ, from force constants by displacements in r²SCAN, and Raman tensors by perturbation theory in PBEsol, with Placzek's formula for a powder's areas at 532 nm and 300 K, off resonance", "program": "The DFT code, with our own scripts for the modes, their symmetries and their areas", "known_error": "In our tests on 11 magnets with a gap, ten of them with a U, half of 62 measured Raman lines were met within 1.2%, and nine in ten within 3.8%."}, "notes": ["Strongest means of largest area. Widths aren't calculated, and a narrow line may stand taller.", "At third order the DFT code takes a magnet only in a GGA without a U, whose gap is usually far too narrow, and the response may then be several times too large. So the lines' areas, the permittivity and any longitudinal frequency are unsettled, and nothing that rests on them counts as a value.", "Only a few kinds of bond are examined in naming a mode's motion, so it may also stretch others.", "Scattering by magnons is left out.", "The remaining notes are on the crystal's structure and ground state.", "A real form can lie above another if it is made at high pressure or temperature. DFT can also misrank two forms, as r²SCAN puts rutile above anatase, and hcp Co above bcc.", "r²SCAN can choose the wrong magnetic order, or give one to a crystal that really has none."], "caution": "Some of these results are doubtful; see the notes after them.", "values": {"lines_allowed_by_symmetry": 2, "strongest_line_cm-1": null, "strongest_line_percent_of_area": null, "strongest_line_efficiency_1e-9_per_cm_per_sr": null, "total_efficiency_1e-9_per_cm_per_sr": null, "lines": [{"frequency_cm-1": 215, "symmetry": "Eg", "area_percent_of_strongest": null, "kinetic_energy_and_motion": "N 100%; turns CN₂ groups"}, {"frequency_cm-1": 1296, "symmetry": "A1g", "area_percent_of_strongest": null, "kinetic_energy_and_motion": "N 100%; stretches C–N symmetrically"}], "optical_modes_by_where_symmetry_allows_them": {"Raman": "A1g + Eg", "infrared": "2A2u + 2Eu"}, "mean_electronic_permittivity_in_PBEsol": null}, "structure": {"cell": {"a": 3.325, "c": 14.279}, "sites": [["Mn", "3a", 0, 0, 0], ["C", "3b", 0, 0, 0.5], ["N", "6c", 0, 0, 0.4139]], "relaxed_in": "r²SCAN", "starting_structure": "a measured one from the Crystallography Open Database"}, "ground_state": {"method": "r²SCAN", "program": "dft", "energy_above_hull_meV_per_atom": 6, "magnetic_order": "antiferromagnetic"}, "notes_on_the_results": {"notes": ["By the unsettled areas, the line of largest area, at 215 cm⁻¹ and of symmetry Eg, has an efficiency of 17784 × 10⁻⁹ per cm and steradian, and 57% of the area of all the lines. Together, they have 31287 × 10⁻⁹ per cm and steradian.", "The line at 1296 cm⁻¹ is 76% as strong as the strongest, so the calculation's error could make them change places.", "With a least direct gap of only 1.13 eV in PBEsol, the Raman strengths are rough, and in our test a gap of 1.2 eV gave ZnO the wrong strongest line. They grow fast as a gap narrows, so any error in the gap shows in them, and a laser of 2.33 eV that is near the real gap, or above it, gives other strengths, by resonance.", "A separate calculation of its harmonic spectrum, by frozen waves, found no imaginary mode at its own wavevectors.", "The remaining notes are on the crystal's structure and ground state.", "The crystal lies 6 meV per atom above another structure of this formula, one from our own calculations in space group P6_3/mmc.", "Without a U, the gap in r²SCAN of a compound with moments on an open d shell can be several times too narrow."]}, "run_times": {"this_property": ["r²SCAN finite-difference Γ-point phonons with their ground state (8 atoms, 169 k-points, spin-polarised): 68 s on 16 vCPUs (AMD EPYC).", "PBEsol single point, 3 runs (8 atoms, spin-polarised): from 3 s (98 k-points) to 12 s (432 k-points) on 4 vCPUs (Intel Xeon), summing to 23 s.", "PBEsol DFPT Raman tensors and χ⁽²⁾ with their ground state (8 atoms, 98 k-points, 2,808-point k-mesh for the field's response in a reduced basis, spin-polarised): 59 min on 32 vCPUs (Intel Xeon).", "PBEsol single point with band energies, 3 runs (8 atoms, 432 k-points, spin-polarised): from 12 s (bands at 11 k-points) to 20 s (bands at 89 k-points) on 4 vCPUs (Intel Xeon), summing to 49 s.", "Together these used 32 vCPU-hours."]}}